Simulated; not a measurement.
{"formula": "Sr3TiO5", "space_group": "I4/mcm", "property": "elastic stiffness", "method": {"name": "r²SCAN, from the stresses under strains of about 1% with the atoms relaxed, at 0 K", "program": "dft", "known_error": "In our tests of r²SCAN on semiconductors and insulators without moments, the bulk modulus was typically 6% from the measured one (167 crystals), and the shear modulus 4%, mostly too high (57)."}, "notes": ["The constants are the independent ones, in Voigt's notation, with x along a and y in the plane of a and b.", "The first three moduli are a polycrystal's, as Hill's means of Reuss's and Voigt's bounds, and they give the sound speeds and the Debye temperature. The hydrostatic bulk modulus is a single crystal's, in the limit of zero pressure. The minimum conductivity is Cahill's estimate of what vibrations alone would carry in the same solid fully disordered, at high temperature, and isn't the crystal's.", "An elastically stable crystal can still have unstable vibrations.", "The remaining notes are on the crystal's structure and ground state.", "In a wide-gap oxide of Ti, V, Nb, Ta, Mo or W, the gap in r²SCAN is typically 0 to 15% below the measured edge of absorption, by our tests."], "structure": {"cell": {"a": 6.897, "c": 11.448}, "sites": [["Sr", "4a", 0, 0, 0.25], ["Sr", "8h", 0.1791, 0.6791, 0], ["Ti", "4b", 0, 0.5, 0.25], ["O", "4c", 0, 0, 0], ["O", "16l", 0.1453, 0.6453, 0.3474]], "relaxed_in": "r²SCAN", "starting_structure": "a calculated one from the Alexandria database"}, "values": {"bulk_modulus_GPa": 83.6, "shear_modulus_GPa": 48.3, "young_modulus_GPa": 121, "poisson_ratio": 0.26, "elastically_stable": true, "elastic_constants_GPa": {"C11": 139, "C12": 36.2, "C13": 63.3, "C33": 158, "C44": 54.9, "C66": 43.5}, "density_g_per_cm3": 4.77, "hydrostatic_bulk_modulus_GPa": 82.6, "bulk_modulus_bounds_GPa": [82.6, 84.6], "shear_modulus_bounds_GPa": [47.7, 48.9], "universal_anisotropy_index": 0.14, "bulk_over_shear_modulus": 1.73, "young_moduli_along_x_y_z_GPa": [112, 112, 113], "linear_compressibilities_along_x_y_z_per_TPa": [4.83, 4.83, 2.45], "longitudinal_sound_speed_km_per_s": 5.57, "transverse_sound_speed_km_per_s": 3.18, "mean_sound_speed_km_per_s": 3.54, "debye_temperature_K": 426, "minimum_lattice_thermal_conductivity_W_per_m_K": 1.1}, "ground_state": {"method": "r²SCAN", "program": "dft", "energy_above_hull_meV_per_atom": 64, "magnetic_order": "none"}, "run_times": {"this_property": ["r²SCAN relaxation in a fixed cell for the elastic constants, 5 runs (18 atoms, 75 k-points): from 11 s (2 steps) to 18 s (6 steps) on 16 vCPUs (AMD EPYC), summing to 72 s."]}}